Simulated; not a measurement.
{"formula": "Ba5SrAu5", "space_group": "C2/m", "property": "surface energy and work function", "of": {"face": "(0 1 0)", "termination": "Ba5SrAu5, with Ba5SrAu5 at 3.29 Å beneath it as cut"}, "method": {"name": "r²SCAN on a slab", "program": "dft", "known_error": "In our r²SCAN tests, work functions were 0.2 eV too low on average and up to 0.7 (37 faces of 16 crystals), and five elements' mean surface energies within 21% of measurement; compounds' are untested."}, "notes": ["The surface stress is rough: in our test on one face of a metal, it went from 0.8 to 1.9 N/m with the mesh and the thickness.", "The cut breaks 6.1 Ba–Au (3.29 Å) and 1.5 Sr–Au (3.29 Å) bonds per nm², for the two new faces together.", "The slab is bare and stoichiometric. A learned potential (PET-OMat) chose its cut and starting positions, from which r²SCAN relaxed it. A reconstruction may have been missed, and no other thickness was tried.", "The values leave out spin–orbit coupling."], "caution": "Some of these results are doubtful; see the notes after them.", "structure": {"cell": {"a": 14.807, "b": 6.574, "c": 9.35, "beta": 108.52}, "sites": [["Ba", "2a", 0, 0, 0], ["Ba", "4i", 0.3261, 0, 0.1719], ["Ba", "4i", 0.3292, 0, 0.6566], ["Sr", "2c", 0, 0, 0.5], ["Au", "2d", 0, 0.5, 0.5], ["Au", "4i", 0.1592, 0, 0.334], ["Au", "4i", 0.1634, 0, 0.8278]], "relaxed_in": "r²SCAN", "starting_structure": "a calculated one from the Alexandria database", "slab": {"atoms": 44, "thickness_A": 13.1, "surface_cell": {"a": 9.35, "b": 14.79, "gamma": 108.3}}}, "values": {"surface_energy_J_per_m2": 0.37, "work_function_eV": 2.38, "tensile_surface_stress_averaged_over_directions_N_per_m": 0.3, "outer_atoms_move_out_from_slab_middle_A": {"Ba": {"least": -0.1, "greatest": 0.14}, "Au": -0.03, "Sr": -0.27}}, "ground_state": {"method": "r²SCAN", "program": "dft", "energy_above_hull_meV_per_atom": 35, "magnetic_order": "none"}, "notes_on_the_results": {"notes": ["The atoms of so soft a crystal can stay where the learned potential left them, with forces under the limit, so the outer atoms' moves are unsure."]}, "run_times": {"this_property": ["The learned potential PET-OMat, first guess at the structure, which DFT may not use (11 atoms): 9 s on 4 vCPUs (AMD EPYC).", "The learned potential PET-OMat, screening and relaxations of candidate slabs, 3 runs (at most 112 atoms): from 35 s (1 face) to 3.0 min (15 faces) on 16 vCPUs (Intel Xeon), summing to 4.4 min.", "r²SCAN relaxation in a fixed cell, 4 runs (cell with vacuum, 4 steps): from 50 s (44 atoms, 12 k-points) to 2.2 min (44 atoms, 15 k-points) on 16 vCPUs, summing to 6.3 min.", "r²SCAN single point, 8 runs: from 26 s (11 atoms, 648 k-points) to 3.4 min (44 atoms, 27 k-points, cell with vacuum) on 16 vCPUs, summing to 10 min.", "Together these used 5.6 vCPU-hours.", "These runs were for 4 cuts of its faces together."]}}